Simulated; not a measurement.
{"formula": "SrHgF6", "space_group": "R-3m", "property": "electric field gradients and quadrupole couplings", "method": {"name": "r²SCAN", "program": "dft", "known_error": "These runs use the DFT code's usual PAW data, as the ground state did."}, "notes": ["The gradients are for atoms at rest. Vzz is the tensor's principal value of largest size. A coupling is the size of eQVzz/h, for the isotope's tabulated quadrupole moment Q (Stone, IAEA, INDC(NDS)-0833, 2021).", "Spin–orbit coupling is left out, which can move the gradients at and beside Hg. In our tests it moved some heavy elements' by next to nothing, and Bi's in Bi₂Se₃ by over half.", "We haven't compared a gradient at Hg with measurement, so the known error doesn't cover it.", "The gradients are those of the magnetic state, whose order, uneven filling of the orbitals or slight distortion can give a site a gradient or an asymmetry that the structure's symmetry forbids. Where it makes a site's atoms differ, the largest is given. An NQR line leaves out the hyperfine field of that order, which would split it.", "The remaining notes are on the crystal's structure and ground state.", "r²SCAN can choose the wrong magnetic order, or give one to a crystal that really has none."], "structure": {"cell": {"a": 7.335, "c": 7.259}, "sites": [["Sr", "3a", 0, 0, 0], ["Hg", "3b", 0, 0, 0.5], ["F", "18h", 0.1213, 0.8787, 0.6915]], "relaxed_in": "r²SCAN", "starting_structure": "a calculated one from the Alexandria database"}, "values": {"sites": {"Sr": {"Vzz_1e21_V_per_m2": 0.79, "asymmetry": 0.0, "isotope": "87Sr", "quadrupole_coupling_size_MHz": 5.8, "highest_NQR_line_MHz": 0.966}, "Hg": {"Vzz_1e21_V_per_m2": -10.8, "asymmetry": 0.0, "Vzz_axis": "along c", "isotope": "201Hg", "quadrupole_coupling_size_MHz": 101, "highest_NQR_line_MHz": 50.4}, "F": {"Vzz_1e21_V_per_m2": 20.4, "asymmetry": 0.25}}}, "ground_state": {"method": "r²SCAN", "program": "dft", "energy_above_hull_meV_per_atom": 55, "magnetic_order": "antiferromagnetic"}, "notes_on_the_results": {"notes": ["The remaining notes are on the crystal's structure and ground state.", "At its size, the gap in r²SCAN is typically 20 to 40% too narrow, by our tests, and can be under half the real one."]}, "run_times": {"this_property": ["r²SCAN single point with electric field gradients (32 atoms, 108 k-points, spin-polarised): 44 s on 4 vCPUs (Intel Xeon)."]}}